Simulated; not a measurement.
{"formula": "Na2O2", "space_group": "P-62m", "property": "band gap", "method": {"name": "HSE06, without phonons or spin–orbit coupling, but for the values that name the coupling", "program": "dft", "known_error": "In our tests on 150 semiconductors to which it gave 1 to 4 eV, HSE06 missed the measured gap by 0.3 eV on average, and was up to about 1 eV too narrow in ionic ones."}, "values": {"band_gap_eV": 3.95, "gap_type": "indirect", "valence_top_at": "Γ", "conduction_bottom_at": "A", "least_direct_gap_eV": 4.41, "least_direct_gap_at": "A", "band_gap_with_spin_orbit_eV": 3.93}, "structure": {"cell": {"a": 6.156, "c": 4.435}, "sites": [["Na", "3f", 0.2999, 0, 0], ["Na", "3g", 0.6343, 0, 0.5], ["O", "2e", 0, 0, 0.3289], ["O", "4h", "1/3", "2/3", 0.1732]], "relaxed_in": "r²SCAN", "starting_structure": "a measured one from the Crystallography Open Database"}, "ground_state": {"method": "r²SCAN", "program": "dft", "energy_above_hull_meV_per_atom": 0, "band_gap_eV": 2.5, "magnetic_order": "none"}, "notes_on_the_results": {"notes": ["The gap with spin–orbit coupling is HSE06's, less the 0.02 eV that the coupling takes from the gap in r²SCAN on this structure."]}, "run_times": {"this_property": ["HSE06 single point with band energies (12 atoms, 80 k-points, bands at 4 k-points): 18 s on 16 vCPUs (AMD EPYC).", "r²SCAN+SOC single point with band energies (12 atoms, 80 k-points, with a search for the band edges over many further k-points): 13 s on 16 vCPUs (AMD EPYC).", "Together these used 8.3 vCPU-minutes.", "Of these, the runs added for a study of the band edges with spin–orbit coupling (methods run: r²SCAN+SOC) used 3.5 vCPU-minutes.", "A calculation may also rest on runs that weren't added for it."]}}